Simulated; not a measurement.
{"formula": "Co2Fe0.5Ta0.5Ga", "space_group": "Fm-3m", "property": "random alloy", "of": {"alloy": "Co2Fe1-xTaxGa", "x": 0.5}, "method": {"name": "r²SCAN on a special quasirandom cell of 64 atoms, at 0 K and without the entropy of mixing", "program": "The DFT code, and icet 4.0 for the arrangement", "known_error": "We have no test on such alloys, and in our tests on eight alloys of two metals, the mixing energy missed the measured or fitted one by 17 meV per atom on average, and by 48 in Cu–Au."}, "notes": ["In our tests on metals, r²SCAN made strong magnets' moments 14% too large on average, and gave moments to many that have no magnetic order, which can also shift a mixing energy.", "The distances are means over each shared site's 8 nearest atoms.", "r²SCAN puts the magnetic metals Cr, Fe and Co too low in energy beside many of their compounds, so one that has been made can seem unstable, most of all where that element is among its competing phases. In our tests, the formation energies of CoSb, Co₂P, Zr₂Co, HfCo₂, FeGe, FeSi and Cr₃Si lay about 0.1 to 0.2 eV per atom above measured ones, but those of Pt's alloys with Cr or Fe (CrPt₃, FePt, FePt₃ and Fe₃Pt) lay about as far below."], "values": {"mixing_energy_meV_per_atom": 26.0, "interaction_parameter_eV_per_shared_site": 0.415, "formation_energy_eV_per_atom": -0.285, "net_spin_moment_μB_per_atom": 0.88, "mean_sizes_of_spin_moments_in_atomic_spheres_μB": {"Co": 1.18, "Fe": 3.07, "Ta": 0.14}, "density_g_per_cm3": 10.4, "volume_Å3_per_atom": 12.21, "volume_above_vegards_law_percent": 0.6, "mean_nearest_neighbour_distances_Å": {"Co–Fe": 2.49, "Co–Ta": 2.53}}, "structure": {"cell": {"a": 5.803}, "sites": [["Co", "8c", 0.25, 0.25, 0.25], [{"Fe": 0.5, "Ta": 0.5}, "4a", 0, 0, 0], ["Ga", "4b", 0.5, 0.5, 0.5]], "relaxed_in": "r²SCAN", "starting_structure": "one between the relaxed Co2FeGa and Co2TaGa, both begun in the structure of Co2FeGa, which is a measured one from the Crystallography Open Database"}, "ground_state": {"method": "r²SCAN", "program": "dft", "energy_above_hull_meV_per_atom": 26}, "notes_on_the_results": {"notes": ["The mixing energy takes the end members on the cell's own k-points, and would be 26.3 meV per atom with them on their usual meshes. In our tests on small cells of metals, the k-points left errors of up to 4 meV per atom in the mixing energy.", "The cell's spins were started in the ferromagnetic order that was found for Co2FeGa, but any on Ta as they lie in Co2TaGa. No other start was tried, so a lower state may exist, and a real alloy's spins may be disordered. The mixing energy is taken from each end member's own lowest state, which for Co2TaGa is ferromagnetic.", "The structure is the supercell's average, in Co2FeGa's symmetry, and the atoms lie up to 0.05 Å from its sites. A learned potential took the relaxation's first steps, and DFT finished it.", "The formation energy is relative to ferromagnetic fcc Co (lower in r²SCAN than its usual form), ferromagnetic bcc Fe, bcc Ta and α-Ga."]}, "run_times": {"this_property": ["r²SCAN single point, 10 runs: from 4 s (4 atoms, 1,024 k-points, light settings) to 37 s (16 atoms, 490 k-points, spin-polarised) on 4 vCPUs, summing to 2.6 min.", "r²SCAN relaxation, 6 runs (spin-polarised): from 8 s (4 atoms, 9×9×9 k-mesh, 4 steps) to 40 s (16 atoms, 210 k-points, 7 steps) on 4 vCPUs, summing to 2.1 min.", "r²SCAN single point, 3 runs (spin-polarised, light settings): from 11 s (4 atoms, 1,024 k-points) to 2.4 min (8 atoms, 512 k-points) on 4 vCPUs, summing to 3.3 min.", "r²SCAN single point with band energies, 2 runs (4 atoms, 17×17×17 k-mesh, spin-polarised): 12 s (bands at 5 k-points) and 13 s (bands at 145 k-points) on 4 vCPUs.", "The learned potential PET-OMat, first guess at the structure, which DFT may not use (4 atoms): 9 s on 4 vCPUs (AMD EPYC).", "r²SCAN single point, 12 runs: from 5 s (4 atoms, 6×6×6 k-mesh, spin-polarised) to 26 s (8 atoms, 864 k-points, spin-polarised) on 4 vCPUs (AMD EPYC), summing to 2.3 min.", "r²SCAN single point, 2 runs (spin-polarised): 9 s (16 atoms, 256 k-points, light settings) and 10 min (64 atoms, 5×5×5 k-mesh) on 16 vCPUs (AMD EPYC).", "r²SCAN relaxation (4 atoms, 9×9×9 k-mesh, spin-polarised, 5 steps): 10 s on 4 vCPUs (AMD EPYC).", "r²SCAN relaxation, 5 runs (spin-polarised): from 9 s (4 atoms, 16×16×16 k-mesh, 4 steps) to 6.5 min (64 atoms, 4×4×4 k-mesh, 4 steps) on 16 vCPUs (AMD EPYC), summing to 7.3 min.", "r²SCAN single point with band energies, 2 runs (4 atoms, 16×16×16 k-mesh, spin-polarised): 12 s (bands at 5 k-points) and 14 s (bands at 145 k-points) on 4 vCPUs (AMD EPYC).", "The learned potential PET-OMat, relaxations of the shaken end members, with the choice of their supercell (64 atoms): 16 s on 4 vCPUs (AMD EPYC).", "icet and the learned potential PET-OMat, search for a special quasirandom structure, and its relaxation to start DFT from (64 atoms): 18 s on 4 vCPUs (AMD EPYC).", "Together these used 5.6 vCPU-hours.", "Its runs, timed or not, include those on its pure end members."]}}